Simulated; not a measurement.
{"series": "Guests making the same hops into vacancies of amorphous Ir₄₅Ta₅₅, in which only the guest changes", "guest": "Ge", "host": "amorphous Ir₄₅Ta₅₅", "what": "One Ge atom on a site of Ir or Ta, hopping into a vacancy of that site's element beside it. A real glass needn't diffuse by vacancies, which can close up, above all when it's warm.", "method": "Plane-wave PAW DFT in our DFT code, in neutral cells at the host's own lattice, with a Gaussian smearing of 0.1 eV and no vibrational terms. r²SCAN relaxed the atoms to about 0.025 eV/Å, and ran climbing-image elastic bands to 0.06, at the one k-point (¼, ¼, ¼) and without the program's default test that a top has only one unstable direction. Its energies are single points with a search for lower electronic states, on a shifted 2×2×2 mesh, with a smooth cutoff centred on 570 eV, and are extrapolated to no smearing. PBEsol and RPBE have the same structures, scaled to the host's volume in that functional, with no relaxation or search of their own, so a very low barrier can come out negative. They start from r²SCAN's state, or for a foreign guest from V to Ni afresh, with a moment on it.", "search": "The learned potential PET-MAD-S 1.6 tried 24 random vacancies, each with up to three of its nearest like atoms. 20 stayed open at both ends of a hop with a barrier, and each took its easiest such hop. r²SCAN ran 12 of them for the host's own atom, and these are among those that it confirmed. So they aren't a fair sample of all its sites, and probably favour that atom over a guest. A guest starts from that atom's band. The potential also relaxed three bowed paths for it, and r²SCAN ran the lowest that went another way, if that was about as low. Other neighbours' hops, and the vacancy's way back round the guest, weren't tried.", "definitions": "The substitution energy is that of exchanging a host atom for the guest, with both elements as reservoirs. It and the binding count from any lower state to which the host relaxed once its atom was put back (host_settled_by_eV). A vacancy's formation energy is against its own element too. The binding is positive where the guest makes the vacancy cheaper to form. The barrier is the path's top over its start. The activation over the host's own atom is the guest's barrier, less that atom's on the same hop and less the binding. An element's reference is its crystal, relaxed in each functional: diamond-type Ge; face-centred cubic Ir; body-centred cubic Ta. A rate is (kT/h) exp(−barrier/kT), with that prefactor assumed, for a guest that is already at the start. It ignores the hop back, and so is no rate of diffusion. Neighbours lie within 0.45 Å of the sum of the two covalent radii. Charges and volumes are Bader's, and are null where the program warned of unstable basins at or beside the guest, and for Be, whose charges proved erratic. Moments are Hirshfeld's, and in a host that is otherwise no magnet a small one on the cell alone may be an artefact. atoms_near lists those within 3.6 Å of the guest, by their x, y and z from it in Å. band is at the one k-point, and gives each image's distance of the guest from its start in Å, and its energy in eV. Of the other bands, an unfinished one was usually stopped as too high, so its top is no saddle, and one to no well ends under 0.05 eV below its top. band's_warnings are the program's own codes. estimated_change_at_a_relaxed_volume_eV comes from the pressures and the bulk modulus, and isn't included in any value.", "lab_check": "This missed its check. In 14 cases in glasses of metals alone, changes between guests in the main method's mean activation over the host's own atom were set against those in measured activation energies of diffusion (Hahn et al., 1987; Dörner and Mehrer, 1991; Sharma et al., 1994; Faupel et al., 2003). They were off by a mean of 0.28 eV, or 99% of their measured size, and 3 of the 6 over 0.3 eV had the right sign. No barrier, binding, substitution energy or vacancy's energy was checked by itself.", "known_errors": "Sites differ, and one guest's barriers in one host scatter by a median 60% of their mean. A missed path leaves a barrier too high. Twice as many bowed paths from another seed moved 48 barriers by a mean of 0.000 eV (0.0% of their mean size). Going from the one k-point to the mesh moved 1309 barriers of voids and vacancies by a mean of 0.05 eV (5% of their mean size), and a 3×3×3 mesh then moved 16 voids' barriers by a mean of 0.02 eV (1% of their mean size). VASP's r²SCAN, on the same structures, differed from 23 barriers by a mean of 0.005 eV (0.5% of their mean size). The test of a top's order left 13 voids' barriers unchanged, 12 of them in metallic glasses. Three more, in trial cells of nitrides, gave no comparison, as the repeat found a lower start. No larger cell was tried.", "the_host": {"cells": "3 periodic cells with no surface, chosen from four or five for a low energy and no strong Bragg peak, though so small a cell can be partly ordered or demixed. Learned potentials quenched them from the melt (NEP89, under 1 GPa, at about 40 and 100 K/ps; PET-MAD-S 1.6 at about 70 K/ps). The learned PET-MAD-S 1.6 annealed each briefly and kept whichever of 630 or more local disturbances, swaps of unlike atoms among them, lowered it, and r²SCAN relaxed it to about zero stress. Such a glass can still settle further, and a deposited film can be more porous, less pure or crystalline.", "atoms_in_a_cell": {"Ir": 45, "Ta": 55}, "in_r²SCAN_without_spin": {"density_g_cm3": 18.39, "one_cell's_rough_bulk_modulus_GPa": 260, "states_at_the_Fermi_level_per_eV_and_atom": 0.63, "mean_Bader_charges_e": {"Ir": -1.43, "Ta": 1.17}}}, "over_the_hops": {"on_Ir_sites": {"substitution_energy_eV": {"count": 2, "mean": {"r²SCAN": 0.85, "PBEsol": 0.56, "RPBE": 0.81}, "r²SCAN's_range": [0.62, 1.08], "r²SCAN's_standard_error": 0.23, "methods'_agreement_beyond_0.05_eV": {"on_each_member's_sign": {"agree": 2, "disagree": 0}, "on_each_pair's_order": {"agree": 1, "disagree": 0}}}, "binding_to_the_vacancy_eV": {"count": 2, "mean": {"r²SCAN": 0.14, "PBEsol": 0.09, "RPBE": 0.13}, "r²SCAN's_range": [0.06, 0.23], "r²SCAN's_standard_error": 0.09, "methods'_agreement_beyond_0.05_eV": {"on_each_member's_sign": {"agree": 1, "disagree": 0, "too_close_to_tell": 1}, "on_each_pair's_order": {"agree": 1, "disagree": 0}}}, "barrier_eV": {"count": 2, "mean": {"r²SCAN": 0.64, "PBEsol": 0.64, "RPBE": 0.55}, "r²SCAN's_range": [0.57, 0.71], "r²SCAN's_standard_error": 0.07, "methods'_agreement_beyond_0.05_eV": {"on_each_member's_sign": {"agree": 2, "disagree": 0}, "on_each_pair's_order": {"agree": 1, "disagree": 0}}}, "activation_over_the_host's_own_atom_eV": {"count": 2, "mean": {"r²SCAN": -0.57, "PBEsol": -0.59, "RPBE": -0.56}, "r²SCAN's_range": [-0.83, -0.3], "r²SCAN's_standard_error": 0.27, "methods'_agreement_beyond_0.05_eV": {"on_each_member's_sign": {"agree": 2, "disagree": 0}, "on_each_pair's_order": {"agree": 1, "disagree": 0}}}}, "on_Ta_sites": {"substitution_energy_eV": {"count": 2, "mean": {"r²SCAN": 0.03, "PBEsol": -0.14, "RPBE": 0.1}, "r²SCAN's_range": [-0.26, 0.33], "r²SCAN's_standard_error": 0.29, "methods'_agreement_beyond_0.05_eV": {"on_each_member's_sign": {"agree": 2, "disagree": 0}, "on_each_pair's_order": {"agree": 1, "disagree": 0}}}, "binding_to_the_vacancy_eV": {"count": 2, "mean": {"r²SCAN": -0.38, "PBEsol": -0.32, "RPBE": -0.29}, "r²SCAN's_range": [-0.55, -0.21], "r²SCAN's_standard_error": 0.17, "methods'_agreement_beyond_0.05_eV": {"on_each_member's_sign": {"agree": 2, "disagree": 0}, "on_each_pair's_order": {"agree": 1, "disagree": 0}}}, "barrier_eV": {"count": 2, "mean": {"r²SCAN": 0.31, "PBEsol": 0.25, "RPBE": 0.27}, "r²SCAN's_range": [0.23, 0.4], "r²SCAN's_standard_error": 0.09, "methods'_agreement_beyond_0.05_eV": {"on_each_member's_sign": {"agree": 2, "disagree": 0}, "on_each_pair's_order": {"agree": 1, "disagree": 0}}}, "activation_over_the_host's_own_atom_eV": {"count": 2, "mean": {"r²SCAN": 0.15, "PBEsol": 0.12, "RPBE": 0.05}, "r²SCAN's_range": [-0.18, 0.48], "r²SCAN's_standard_error": 0.33, "methods'_agreement_beyond_0.05_eV": {"on_each_member's_sign": {"agree": 2, "disagree": 0}, "on_each_pair's_order": {"agree": 1, "disagree": 0}}}}}, "hops": [{"hop": 1, "cell": 1, "between_sites_of": "Ta", "doubts": ["Some of these results are doubtful; see the notes after them."], "barrier_eV": {"r²SCAN": 0.23, "PBEsol": 0.19, "RPBE": 0.22}, "end_over_start_eV": {"r²SCAN": 0.24, "PBEsol": 0.22, "RPBE": 0.26}, "substitution_energy_eV": {"r²SCAN": -0.26, "PBEsol": -0.4, "RPBE": -0.17}, "binding_to_the_vacancy_eV": {"r²SCAN": -0.55, "PBEsol": -0.47, "RPBE": -0.43}, "activation_over_the_host's_own_atom_eV": {"r²SCAN": 0.48, "PBEsol": 0.46, "RPBE": 0.38}, "barrier_of_the_host's_own_atom_eV": {"r²SCAN": 0.3, "PBEsol": 0.21, "RPBE": 0.27}, "vacancy's_formation_energy_with_no_guest_eV": {"r²SCAN": 1.76, "PBEsol": 1.9, "RPBE": 1.63}, "log10_of_the_hop's_rate_per_s": {"100 °C": {"r²SCAN": 9.8, "PBEsol": 10.3, "RPBE": 9.9, "spread": 0.5}, "400 °C": {"r²SCAN": 11.4, "PBEsol": 11.7, "RPBE": 11.5, "spread": 0.3}}, "in_r²SCAN": {"with_no_vacancy": {"distance_from_the_site_Å": 0.2, "neighbours": {"Ir": {"count": 5, "shortest_Å": 2.51, "mean_Å": 2.65}, "Ta": {"count": 6, "shortest_Å": 2.68, "mean_Å": 2.88}}, "charge_e": -0.21, "volume_Å³": 14.3, "moment_μB": 0.0}, "at_the_start": {"neighbours": {"Ir": {"count": 5, "shortest_Å": 2.51, "mean_Å": 2.73}, "Ta": {"count": 3, "shortest_Å": 2.74, "mean_Å": 2.83}}, "charge_e": 0.08, "volume_Å³": 16.5, "moment_μB": 0.0, "atoms_near": "Ir 1.15 1.82 -1.29; Ir -0.34 1.65 2.05; Ir 1.29 -2.33 -0.61; Ta -1.38 -2.23 0.76; Ta -2.69 0.33 0.73; Ir -1.36 2.41 -0.57; Ir -0.23 -0.98 2.74; Ta 2.86 -0.03 -0.65; Ir 2.27 1.98 1.09; Ta 2.51 -0.11 2.53"}, "at_the_top": {"neighbours": {"Ir": {"count": 4, "shortest_Å": 2.5, "mean_Å": 2.75}, "Ta": {"count": 4, "shortest_Å": 2.83, "mean_Å": 2.99}}, "charge_e": 0.12, "volume_Å³": 16.7, "moment_μB": 0.0, "atoms_near": "Ir 1.60 1.90 -0.27; Ir -0.91 2.59 0.47; Ir 1.69 -2.19 0.37; Ta -0.85 -2.03 1.77; Ta -2.15 0.52 1.85; Ir -2.64 -1.25 -0.23; Ta -0.59 -2.73 -1.03; Ir -0.11 2.11 -2.24; Ir -1.05 -0.99 -2.83; Ir -2.70 1.34 -1.17; Ta 3.26 0.07 0.41"}, "moving_most_across_the_top": "the guest", "at_the_end": {"neighbours": {"Ir": {"count": 6, "shortest_Å": 2.52, "mean_Å": 2.81}, "Ta": {"count": 4, "shortest_Å": 2.89, "mean_Å": 3.03}}, "charge_e": 0.15, "volume_Å³": 16.3, "moment_μB": 0.0}, "jump_Å": 1.35, "neighbours_left_behind": 2, "other_atoms_that_moved_over_1_Å": [], "band": [[0.0, 0.0], [0.2, 0.03], [0.4, 0.09], [0.7, 0.16], [1.0, 0.22], [1.1, 0.24], [1.4, 0.23]], "moved_with_spin": false, "rise_in_the_cell's_pressure_from_start_to_top_GPa": -0.32, "estimated_change_at_a_relaxed_volume_eV": {"barrier": -0.03}}, "notes_on_the_results": {"doubts": ["The end lies under 0.05 eV below the top, on the band or in the single points, so the guest may fall straight back."]}}, {"hop": 2, "cell": 1, "between_sites_of": "Ta", "barrier_eV": {"r²SCAN": 0.4, "PBEsol": 0.3, "RPBE": 0.32}, "end_over_start_eV": {"r²SCAN": 0.34, "PBEsol": 0.24, "RPBE": 0.27}, "substitution_energy_eV": {"r²SCAN": 0.33, "PBEsol": 0.12, "RPBE": 0.38}, "binding_to_the_vacancy_eV": {"r²SCAN": -0.21, "PBEsol": -0.17, "RPBE": -0.15}, "activation_over_the_host's_own_atom_eV": {"r²SCAN": -0.18, "PBEsol": -0.21, "RPBE": -0.28}, "barrier_of_the_host's_own_atom_eV": {"r²SCAN": 0.8, "PBEsol": 0.68, "RPBE": 0.75}, "vacancy's_formation_energy_with_no_guest_eV": {"r²SCAN": 2.48, "PBEsol": 2.58, "RPBE": 2.29}, "log10_of_the_hop's_rate_per_s": {"100 °C": {"r²SCAN": 7.5, "PBEsol": 8.9, "RPBE": 8.6, "spread": 1.4}, "400 °C": {"r²SCAN": 10.2, "PBEsol": 10.9, "RPBE": 10.8, "spread": 0.7}}, "in_r²SCAN": {"with_no_vacancy": {"distance_from_the_site_Å": 0.2, "neighbours": {"Ir": {"count": 3, "shortest_Å": 2.64, "mean_Å": 2.65}, "Ta": {"count": 8, "shortest_Å": 2.65, "mean_Å": 2.84}}, "charge_e": -0.57, "volume_Å³": 15.5, "moment_μB": 0.0}, "at_the_start": {"neighbours": {"Ir": {"count": 4, "shortest_Å": 2.59, "mean_Å": 2.74}, "Ta": {"count": 7, "shortest_Å": 2.71, "mean_Å": 2.94}}, "charge_e": -0.21, "volume_Å³": 17.1, "moment_μB": 0.0, "atoms_near": "Ir 2.00 -0.74 -1.48; Ir -0.47 -1.09 2.35; Ta -1.84 1.54 -1.27; Ir -1.22 1.69 1.80; Ta 1.92 -1.71 1.11; Ta 0.64 2.75 0.43; Ta -2.78 -0.22 0.98; Ta 2.76 1.09 0.28; Ir -0.52 -0.51 -2.90; Ta 0.99 1.86 -2.28; Ta 1.37 0.86 2.73"}, "at_the_top": {"neighbours": {"Ir": {"count": 3, "shortest_Å": 2.66, "mean_Å": 2.68}, "Ta": {"count": 4, "shortest_Å": 2.8, "mean_Å": 2.93}}, "charge_e": -0.07, "volume_Å³": 18.1, "moment_μB": 0.0, "atoms_near": "Ir -0.09 0.68 -2.57; Ir 0.07 0.03 2.68; Ir 2.34 0.71 -1.12; Ta 2.41 -0.42 1.35; Ta -2.33 0.95 1.37; Ta -2.55 -0.13 -1.49; Ta -1.27 2.70 -0.85; Ir 1.57 -2.77 0.12; Ta 1.95 -1.61 -2.24; Ir -1.08 -1.93 -2.77; Ir -0.65 2.79 2.11"}, "moving_most_across_the_top": "the guest", "at_the_end": {"neighbours": {"Ir": {"count": 4, "shortest_Å": 2.73, "mean_Å": 2.8}, "Ta": {"count": 4, "shortest_Å": 2.84, "mean_Å": 2.98}}, "charge_e": -0.04, "volume_Å³": 17.8, "moment_μB": 0.0}, "jump_Å": 1.88, "neighbours_left_behind": 6, "other_atoms_that_moved_over_1_Å": [], "band": [[0.0, 0.0], [0.1, 0.04], [0.4, 0.06], [0.9, 0.24], [1.3, 0.36], [1.6, 0.33], [1.9, 0.31]], "moved_with_spin": false, "rise_in_the_cell's_pressure_from_start_to_top_GPa": -0.38, "estimated_change_at_a_relaxed_volume_eV": {"barrier": -0.03}}}, {"hop": 3, "cell": 2, "between_sites_of": "Ir", "barrier_eV": {"r²SCAN": 0.71, "PBEsol": 0.77, "RPBE": 0.63}, "end_over_start_eV": {"r²SCAN": -0.67, "PBEsol": -0.44, "RPBE": -0.58}, "substitution_energy_eV": {"r²SCAN": 1.08, "PBEsol": 0.77, "RPBE": 1.01}, "binding_to_the_vacancy_eV": {"r²SCAN": 0.23, "PBEsol": 0.14, "RPBE": 0.23}, "activation_over_the_host's_own_atom_eV": {"r²SCAN": -0.83, "PBEsol": -0.81, "RPBE": -0.78}, "barrier_of_the_host's_own_atom_eV": {"r²SCAN": 1.31, "PBEsol": 1.44, "RPBE": 1.19}, "vacancy's_formation_energy_with_no_guest_eV": {"r²SCAN": 3.1, "PBEsol": 3.02, "RPBE": 2.92}, "log10_of_the_hop's_rate_per_s": {"100 °C": {"r²SCAN": 3.3, "PBEsol": 2.4, "RPBE": 4.3, "spread": 1.9}, "400 °C": {"r²SCAN": 7.8, "PBEsol": 7.3, "RPBE": 8.4, "spread": 1.1}}, "in_r²SCAN": {"with_no_vacancy": {"distance_from_the_site_Å": 0.2, "neighbours": {"Ir": {"count": 6, "shortest_Å": 2.56, "mean_Å": 2.78}, "Ta": {"count": 6, "shortest_Å": 2.75, "mean_Å": 2.83}}, "charge_e": -0.22, "volume_Å³": 14.5, "moment_μB": 0.0}, "at_the_start": {"neighbours": {"Ir": {"count": 3, "shortest_Å": 2.56, "mean_Å": 2.64}, "Ta": {"count": 6, "shortest_Å": 2.65, "mean_Å": 2.8}}, "charge_e": -0.58, "volume_Å³": 17.5, "moment_μB": 0.0, "atoms_near": "Ir -2.05 -1.47 0.44; Ir 0.92 2.36 0.74; Ta 2.49 -0.40 0.80; Ta 0.78 1.82 -1.83; Ir -0.16 -1.56 2.21; Ta 0.59 -2.64 -0.35; Ta -1.36 -0.58 -2.40; Ta -2.76 0.96 0.04; Ta 0.65 0.76 2.84; Ir -1.44 2.33 2.12; Ir -1.36 3.13 -0.59"}, "at_the_top": {"neighbours": {"Ta": {"count": 6, "shortest_Å": 2.56, "mean_Å": 2.81}}, "charge_e": -0.8, "volume_Å³": 19.7, "moment_μB": 0.0, "atoms_near": "Ta -0.03 -2.44 0.79; Ta 0.09 2.43 -0.82; Ta -2.16 -0.39 -1.41; Ta 1.81 -0.16 1.91; Ta 2.24 -1.29 -1.81; Ir 0.25 2.59 1.79; Ir -2.63 -1.20 1.43; Ir 2.21 1.51 -1.88; Ta 0.06 0.29 -3.32; Ta -0.17 -2.82 -2.11"}, "moving_most_across_the_top": "the guest", "at_the_end": {"neighbours": {"Ir": {"count": 1, "shortest_Å": 2.82, "mean_Å": 2.82}, "Ta": {"count": 9, "shortest_Å": 2.64, "mean_Å": 2.81}}, "charge_e": -1.16, "volume_Å³": 19.3, "moment_μB": 0.0}, "jump_Å": 2.39, "neighbours_left_behind": 5, "other_atoms_that_moved_over_1_Å": [], "band": [[0.0, 0.0], [0.2, 0.07], [0.9, 0.55], [1.3, 0.68], [1.9, 0.41], [2.2, 0.19], [2.2, -0.08], [2.4, -0.38], [2.4, -0.51], [2.4, -0.59], [2.4, -0.71]], "moved_with_spin": false, "rise_in_the_cell's_pressure_from_start_to_top_GPa": 0.49, "estimated_change_at_a_relaxed_volume_eV": {"barrier": 0.02}}}, {"hop": 4, "cell": 3, "between_sites_of": "Ir", "barrier_eV": {"r²SCAN": 0.57, "PBEsol": 0.51, "RPBE": 0.47}, "end_over_start_eV": {"r²SCAN": 0.13, "PBEsol": 0.11, "RPBE": 0.1}, "substitution_energy_eV": {"r²SCAN": 0.62, "PBEsol": 0.35, "RPBE": 0.61}, "binding_to_the_vacancy_eV": {"r²SCAN": 0.06, "PBEsol": 0.04, "RPBE": 0.03}, "activation_over_the_host's_own_atom_eV": {"r²SCAN": -0.3, "PBEsol": -0.37, "RPBE": -0.33}, "barrier_of_the_host's_own_atom_eV": {"r²SCAN": 0.81, "PBEsol": 0.84, "RPBE": 0.77}, "vacancy's_formation_energy_with_no_guest_eV": {"r²SCAN": 2.31, "PBEsol": 2.32, "RPBE": 2.15}, "log10_of_the_hop's_rate_per_s": {"100 °C": {"r²SCAN": 5.2, "PBEsol": 6.0, "RPBE": 6.5, "spread": 1.3}, "400 °C": {"r²SCAN": 8.9, "PBEsol": 9.3, "RPBE": 9.6, "spread": 0.7}}, "in_r²SCAN": {"with_no_vacancy": {"distance_from_the_site_Å": 0.2, "neighbours": {"Ir": {"count": 3, "shortest_Å": 2.49, "mean_Å": 2.6}, "Ta": {"count": 7, "shortest_Å": 2.69, "mean_Å": 2.92}}, "charge_e": -0.38, "volume_Å³": 16.3, "moment_μB": 0.0}, "at_the_start": {"neighbours": {"Ir": {"count": 2, "shortest_Å": 2.5, "mean_Å": 2.51}, "Ta": {"count": 7, "shortest_Å": 2.67, "mean_Å": 2.9}}, "charge_e": -0.49, "volume_Å³": 17.6, "moment_μB": 0.0, "atoms_near": "Ir 0.23 -0.71 2.39; Ir -0.63 -1.30 -2.06; Ta -1.82 1.42 -1.35; Ta -0.67 1.95 1.75; Ta 0.84 0.87 -2.54; Ta -0.08 -2.81 0.45; Ta 2.14 1.09 1.56; Ta -2.79 0.15 1.29; Ta 0.47 3.23 -0.49; Ir 2.65 1.91 -0.90"}, "at_the_top": {"neighbours": {"Ir": {"count": 2, "shortest_Å": 2.5, "mean_Å": 2.77}, "Ta": {"count": 5, "shortest_Å": 2.58, "mean_Å": 2.78}}, "charge_e": -0.43, "volume_Å³": 18.2, "moment_μB": 0.0, "atoms_near": "Ir -1.84 -0.15 -1.69; Ta -1.56 -1.77 1.04; Ta 2.58 0.40 0.14; Ta 1.18 -1.23 2.17; Ta -0.32 2.02 -2.12; Ta 0.91 2.09 1.93; Ir -1.06 0.51 2.80; Ir 2.12 1.04 -2.35; Ir 1.46 3.05 -0.48; Ta 0.98 -3.35 -0.13; Ta -0.96 -2.65 -2.10; Ta 1.80 -1.79 -2.45"}, "moving_most_across_the_top": "the guest", "at_the_end": {"neighbours": {"Ir": {"count": 2, "shortest_Å": 2.55, "mean_Å": 2.79}, "Ta": {"count": 7, "shortest_Å": 2.62, "mean_Å": 2.81}}, "charge_e": -0.64, "volume_Å³": 17.9, "moment_μB": 0.0}, "jump_Å": 2.57, "neighbours_left_behind": 6, "other_atoms_that_moved_over_1_Å": [], "band": [[0.0, 0.0], [0.3, 0.07], [0.8, 0.26], [1.3, 0.48], [1.7, 0.63], [2.2, 0.36], [2.6, 0.16]], "moved_with_spin": false, "rise_in_the_cell's_pressure_from_start_to_top_GPa": 0.12, "estimated_change_at_a_relaxed_volume_eV": {"barrier": 0.01}}}], "run_times": ["r²SCAN relaxations and elastic bands in our DFT code, for a hop into a vacancy, 3 runs (99 atoms): 33 to 50 s each on one H200.", "searches for lower electronic states, and single points in r²SCAN, PBEsol and RPBE, in our DFT code, 6 runs (99 to 100 atoms): 58 to 162 s each on one H200.", "a search for paths on the learned potential PET-MAD-S 1.6, 4 runs (99 atoms): 433 to 680 s each on 4 vCPUs (AMD EPYC).", "r²SCAN relaxations and elastic bands in our DFT code, for a hop into a vacancy, 5 runs (99 atoms): 38 to 113 s each on one H100.", "searches for lower electronic states, and single points in r²SCAN, PBEsol and RPBE, in our DFT code, 9 runs (99 to 100 atoms): 60 to 208 s each on one H100.", "r²SCAN relaxations in our DFT code, of a guest on the host's site, 4 runs (100 atoms): 334 to 576 s each on 8 vCPUs (AMD EPYC 9755).", "r²SCAN relaxation of an element's crystal in our DFT code, 3 runs (1 to 2 atoms): 9 to 21 s each on 8 vCPUs (AMD EPYC, AMD EPYC 9755).", "PBEsol relaxation of an element's crystal in our DFT code, 3 runs (1 to 2 atoms): 7 to 16 s each on 8 vCPUs (AMD EPYC, AMD EPYC 9755).", "RPBE relaxation of an element's crystal in our DFT code, 3 runs (1 to 2 atoms): 7 to 20 s each on 8 vCPUs (AMD EPYC, AMD EPYC 9755)."]}